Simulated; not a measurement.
{"formula": "Y4Co3Ni", "space_group": "Pmm2", "property": "orbital make-up of the electronic states", "method": {"name": "r²SCAN, with Löwdin's projections of the states", "program": "our DFT code", "known_error": "In our tests on 61 crystals, our DFT code and VASP agreed within 0.05 eV on a centre and 1 point on a share nine times in ten, but another choice of orbitals often changes a share by 10 to 60% of itself, and typically moves a centre by 0.1 eV, or by 0.3 for an early metal's d and 0.7 for a metal's p."}, "notes": ["Our DFT code projects the states on free atoms' orbitals, made orthogonal by Löwdin's method, and our own script averages over energy, so counts and shares are approximate.", "A shell's centre is the mean energy of the middle 80% of its filled states, over all its element's atoms, and its marks are the means around their 10% and 90% points. Its count includes its share of the bonds, so a formally empty shell has one too.", "Energies are from the Fermi level, and states are counted down to −12 eV, or −17 for Y 4d. A shell may have gaps between its marks, so its centre is a mean and needn't be a level. Weight in a distant band can pull a mark far out, and the centre too.", "Densities of states are of both spins, and are converged to about 5%, except beside narrow peaks and in dips. Those at the Fermi level are averaged over about 0.1 eV, so beside a steep edge they take in its tail.", "The rest of the states lies in shells that aren't named, such as most elements' outer s, or in no orbital, as between the atoms. Most metals' empty p shells aren't projected on, so their neighbours' counts and shares take in part of that weight.", "The d shell of Y is wide enough to take in part of the neighbours' states, so its weight in the filled states and at the Fermi level can be too high.", "The remaining notes are on the crystal's structure and ground state.", "r²SCAN puts the magnetic metals Cr, Fe and Co too low in energy beside many of their compounds, so one that has been made can seem unstable, most of all where that element is among its competing phases.", "r²SCAN can give a metal moments that are too large, or that the real one lacks, and can choose the wrong order."], "caution": "The crystal's structure or ground state is in some doubt; see the notes after the results.", "values": {"filled_shells": {"Y 4d": {"electrons_per_atom": 2.1, "centre_eV": -1.85, "lower_mark_eV": -3.6, "upper_mark_eV": -0.4}, "Co 3d": {"electrons_per_atom": 7.9, "centre_eV": -2.06, "lower_mark_eV": -3.5, "upper_mark_eV": -0.7}, "Ni 3d": {"electrons_per_atom": 8.9, "centre_eV": -2.06, "lower_mark_eV": -3.0, "upper_mark_eV": -1.0}}, "states_at_the_fermi_level_per_eV_per_atom": 0.45, "mean_states_per_eV_per_atom_in_ranges_from_the_fermi_level": {"−1.5 to 0 eV": 1.2, "−0.3 to 0 eV": 0.47, "0 to 0.3 eV": 0.63, "0 to 1.5 eV": 1.11}, "shares_at_the_fermi_level_percent": {"Y 4d": 43, "Co 3d": 28, "Ni 3d": 8, "the rest": 21}, "states_at_the_fermi_level_per_eV_per_atom_of_its_element": {"Y 4d": 0.38, "Co 3d": 0.34, "Ni 3d": 0.27}}, "structure": {"cell": {"a": 3.862, "b": 4.035, "c": 10.63}, "sites": [["Y", "1a", 0, 0, 0], ["Y", "1b", 0, 0.5, 0.4969], ["Y", "1c", 0.5, 0, 0.2833], ["Y", "1d", 0.5, 0.5, 0.7828], ["Co", "1a", 0, 0, 0.6956], ["Co", "1b", 0, 0.5, 0.2022], ["Co", "1c", 0.5, 0, 0.5891], ["Ni", "1d", 0.5, 0.5, 0.0745]], "relaxed_in": "r²SCAN", "starting_structure": "a calculated one from the Alexandria database"}, "ground_state": {"method": "r²SCAN", "program": "our DFT code", "energy_above_hull_meV_per_atom": 39, "magnetic_order": "antiferromagnetic"}, "notes_on_the_results": {"notes": ["Within 1.5 eV of the Fermi level the density of states, per eV and atom and averaged over about 0.1 eV, is highest (1.88) at −1.45 eV. Within 1.5 eV of the Fermi level it is lowest (0.44) at −0.05 eV.", "The remaining notes are on the crystal's structure and ground state.", "In its magnetic order, a distortion shifts atoms by up to 0.02 Å, which is averaged out in the structure that is given."]}, "run_times": {"this_property": ["Our DFT code, r²SCAN single point with density of states (16 atoms, 180 k-points, 952-point k-mesh for the density of states, spin-polarised): 2.8 min on 16 vCPUs (AMD EPYC)."]}}